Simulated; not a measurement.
{"subject": "Diffusion of W along the Σ5 (310)[001] symmetric tilt boundary of Rh (fcc)", "series": ["Solutes and the host's own atoms diffusing along the Σ5 (310)[001] symmetric tilt boundary of Rh (fcc), in which the moving element changes", "Diffusion of W along grain boundaries of Rh (fcc), in which the boundary changes", "Diffusion of W along the Σ5 (310)[001] symmetric tilt boundary of metals, in which the host changes"], "method": "Plane-wave PAW r²SCAN, at a cutoff of 450 eV, with no spin–orbit coupling, zero-point energy, tunnelling or entropy. The periodic cell has 152 sites and one defect, 9.7 Å from its images. Its size is fixed, as are the atoms at its second boundary, 11.8 Å away. The perfect crystal's cell has 108 sites, and meshes that are about as dense. A learned potential proposed the defect's forms and the hops between them, some of several atoms at once, within about 4.5 Å of the boundary. An optimiser of ours then relaxed on r²SCAN's forces the forms that might be lowest, and the forms and saddles of the lowest routes, aiming at 0.03 eV/Å, on 4 k-points and with a Gaussian smearing of 0.25 eV. Those runs had no spin. It passed by those of the host's hops that the potential, corrected by the case's DFT results, put about 0.3 eV or more under their route's top. Hops in which atoms pass from site to site in a ring round the cell were left out. Each relaxed hop was traced from end to end, in steps that move no atom by more than about 1 Å, so a short one may have no points but its ends and its top. No frequencies were calculated. Each energy is a single point on 28 k-points, with a search for lower electronic states, extrapolated from a smearing of 0.15 eV. There the program solves a few k-points and interpolates to the rest, and the search's trials take a coarser mesh. The other methods are such single points on r²SCAN's deciding structures, on 28 k-points, scaled to their own volume of Rh: PBEsol (360 eV, lengths × 0.9943) and RPBE (360 eV, lengths × 1.0142). Lengths, charges and moments are r²SCAN's. A route is a chain of hops that carries W on without end, at least partly along the named direction, and its migration barrier is its highest point over that defect's lowest form. A guest and its vacancy or extra atom travel together, within about half the cell's width, so routes on which they part are left out. Each activation energy counts from the lowest state in its own cell, so where the boundary binds the mover it can have a higher one than the crystal and still carry more. An activation energy adds the cost of forming that defect from the lowest state of W in the same cell, with the host's atoms taken from or given to the perfect crystal.", "known_errors": "In random cases without a gap, a second search, twice as hard and on another potential, changed the easiest direction's value by 0.03 eV on average (2% of the mean value), and by over 0.1 eV in 4 of 32, and the other direction's by 0.02 eV on average (1% of the mean value), and by over 0.1 eV in 3 of 32. In tests, mostly of metals' grain boundaries, a new search in a cell of about twice the area changed the easiest direction's value by 0.15 eV on average (8% of the mean value), and by over 0.1 eV in 7 of 12, and the other direction's by 0.13 eV on average (6% of the mean value), and by over 0.1 eV in 3 of 11. One ordered boundary or interface at 0 K isn't a real one, which is more disordered and has many routes.", "lab_check": "This sort missed its lab check, of activation energies in metals. Differences between guests in one metal were off by 0.41 eV, or 148% of their measured size. Differences between metals' self-diffusion were off by 0.50 eV, or 54% of their measured size. Most guests' measurements are of the triple product, which includes segregation, and were compared with the route's top over the guest in the perfect crystal. The median of three of our higher-energy boundaries stood for a polycrystal. Each was taken in its easiest direction, though a real polycrystal needs the harder ones too.", "clean_boundary": {"method": "r²SCAN", "crystal": "fcc", "sigma": 5, "disorientation_deg": 36.87, "energy_J_m2": 1.458, "excess_volume_A": 0.35, "work_of_separation_J_m2": 4.14, "roomiest_hole_radius_A": 2.08, "roomiest_hole_radius_in_the_bulk_A": 1.9, "repeat_in_coincidence_cells": 1, "found_by": "A search of 3,467 trials on interatomic potentials, ranked by the learned PET-MAD, varied the grains' slide, the boundary's number of atoms and its repeat, at the crystal's composition. r²SCAN relaxed the lowest candidates, and this is the lowest of those that ended soundly, or the simplest that ties with it."}, "doubts": ["Some of these results are doubtful; see the notes after them."], "in_the_perfect_crystal": [{"defect": "W on a site", "searched": {"PET-MAD": {"starts": 5, "forms": 1}, "r²SCAN": {"forms": 1}}, "forms": [{"form": "A", "W": {"neighbours_A": {"Rh": [2.67, 2.67, 2.67, 2.67, 2.67, 2.67, 2.67, 2.67, 2.67, 2.67, 2.67, 2.67]}, "next_atom_beyond_those_A": 3.8, "Voronoi_volume_A3": 13.5, "from_the_nearest_Rh_site_A": 0.0, "Bader_charge_e": 1.19}, "over_the_lowest_form_eV": {"r²SCAN": 0.0}}], "lowest_form_over_the_lowest_state_of_W_here_eV": {"r²SCAN": 0.0, "PBEsol": 0.0, "RPBE": 0.0}}, {"defect": "W in place of Rh, with one Rh vacancy", "searched": {"PET-MAD": {"starts": 20, "forms": 6, "paths": 12}, "r²SCAN": {"forms": 3, "paths": 1}}, "forms": [{"form": "A", "W": {"neighbours_A": {"Rh": [2.65, 2.65, 2.65, 2.65, 2.67, 2.67, 2.68, 2.69, 2.69, 2.69, 2.69, 2.72]}, "next_atom_beyond_those_A": 3.78, "Voronoi_volume_A3": 13.5, "from_the_nearest_Rh_site_A": 0.04, "Bader_charge_e": 1.2}, "emptiest_Rh_site_before_it_was_emptied": {"neighbours_A": {"Rh": [2.69, 2.69, 2.69, 2.69, 2.69, 2.69, 2.69, 2.69, 2.69, 2.69, 2.69, 2.69]}, "next_atom_beyond_those_A": 3.8, "Voronoi_volume_A3": 13.7}, "nearest_atom_to_that_site_now_A": 2.64, "W_to_that_A": 5.33, "over_the_lowest_form_eV": {"r²SCAN": 0.0}}, {"form": "B", "W": {"neighbours_A": {"Rh": [2.67, 2.67, 2.67, 2.67, 2.67, 2.67, 2.67, 2.67, 2.67, 2.67, 2.67, 2.67]}, "next_atom_beyond_those_A": 3.8, "Voronoi_volume_A3": 13.5, "from_the_nearest_Rh_site_A": 0.0, "Bader_charge_e": 1.19}, "emptiest_Rh_site_before_it_was_emptied": {"neighbours_A": {"Rh": [2.69, 2.69, 2.69, 2.69, 2.69, 2.69, 2.69, 2.69, 2.69, 2.69, 2.69, 2.69]}, "next_atom_beyond_those_A": 3.8, "Voronoi_volume_A3": 13.7}, "nearest_atom_to_that_site_now_A": 2.63, "W_to_that_A": 7.11, "over_the_lowest_form_eV": {"r²SCAN": 0.05}}, {"form": "C", "W": {"neighbours_A": {"Rh": [2.62, 2.62, 2.62, 2.62, 2.67, 2.67, 2.67, 2.69, 2.69, 2.69, 2.69]}, "next_atom_beyond_those_A": 3.75, "Voronoi_volume_A3": 14.3, "from_the_nearest_Rh_site_A": 0.04, "Bader_charge_e": 1.18}, "emptiest_Rh_site_before_it_was_emptied": {"neighbours_A": {"Rh": [2.69, 2.69, 2.69, 2.69, 2.69, 2.69, 2.69, 2.69, 2.69, 2.69, 2.69, 2.69]}, "next_atom_beyond_those_A": 3.8, "Voronoi_volume_A3": 13.7}, "nearest_atom_to_that_site_now_A": 2.62, "W_to_that_A": 2.65, "over_the_lowest_form_eV": {"r²SCAN": 0.16}}], "lowest_form_over_the_lowest_state_of_W_here_eV": {"r²SCAN": 1.73, "PBEsol": 1.96, "RPBE": 1.62}, "main_hops": [{"hop": 1, "between_forms": ["C", "C"], "atoms_that_move_A": [["W", 2.61]], "W_at_the_top": {"neighbours_A": {"Rh": [2.43, 2.43, 2.43, 2.43, 2.89, 2.89, 2.91, 2.91]}, "next_atom_beyond_those_A": 3.53, "Voronoi_volume_A3": 16.9, "Bader_charge_e": 1.17}, "top_over_its_two_ends_eV": {"r²SCAN": [2.28, 2.28]}, "top_over_the_lowest_form_eV": {"r²SCAN": 2.44}}], "lowest_route_in_any_direction": {"hops_in_a_repeat": 4, "repeat_A": 2.69, "highest_hop": 1, "migration_barrier_eV": {"r²SCAN": 2.44, "PBEsol": 2.48, "RPBE": 2.28}}}, {"defect": "W as an interstitial, or on a site beside an interstitial Rh atom", "not_calculated": "The learned potential put this defect's forms, and any routes that it found, over 1 eV above another's."}], "at_the_boundary": [{"defect": "W on a site", "searched": {"PET-MAD": {"starts": 23, "forms": 7}, "r²SCAN": {"forms": 1}}, "forms": [{"form": "A", "W": {"height_A": 3.41, "neighbours_A": {"Rh": [2.6, 2.6, 2.65, 2.66, 2.66, 2.67, 2.69, 2.69, 2.7, 2.71, 2.71, 2.72]}, "next_atom_beyond_those_A": 3.79, "Voronoi_volume_A3": 13.5, "from_the_nearest_Rh_site_A": 0.07, "Bader_charge_e": 1.21}, "over_the_lowest_form_eV": {"r²SCAN": 0.0}}], "lowest_form_over_the_lowest_state_of_W_here_eV": {"r²SCAN": 0.0, "PBEsol": 0.0, "RPBE": 0.0}}, {"defect": "W in place of Rh, with one Rh vacancy", "not_calculated": "The learned potential put this defect's forms, and any routes that it found, over 1 eV above another's."}, {"defect": "W as an interstitial, or on a site beside an interstitial Rh atom", "searched": {"PET-MAD": {"starts": 139, "forms": 66, "paths": 845}, "r²SCAN": {"forms": 10, "paths": 7, "further_tops_looked_at": 8}}, "forms": [{"form": "A", "W": {"height_A": 3.41, "neighbours_A": {"Rh": [2.59, 2.59, 2.66, 2.66, 2.66, 2.66, 2.66, 2.66, 2.72, 2.72, 2.73, 2.74]}, "next_atom_beyond_those_A": 3.78, "Voronoi_volume_A3": 13.5, "from_the_nearest_Rh_site_A": 0.08, "Bader_charge_e": 1.21}, "Rh_atom_farthest_off_a_site": {"height_A": 0.21, "neighbours_A": {"Rh": [2.35, 2.5, 2.5, 2.53, 2.57, 2.57, 2.58, 2.75, 2.76, 2.9]}, "next_atom_beyond_those_A": 3.46, "Voronoi_volume_A3": 13.3, "from_the_nearest_Rh_site_A": 1.46}, "W_to_that_A": 5.35, "host_atoms_well_off_their_sites": 2, "over_the_lowest_form_eV": {"r²SCAN": 0.0}}, {"form": "B", "W": {"height_A": 1.74, "neighbours_A": {"Rh": [2.53, 2.56, 2.64, 2.64, 2.64, 2.66, 2.67, 2.68, 2.7, 2.7, 2.75, 2.75]}, "next_atom_beyond_those_A": 3.74, "Voronoi_volume_A3": 13.3, "from_the_nearest_Rh_site_A": 0.04, "Bader_charge_e": 1.2}, "Rh_atom_farthest_off_a_site": {"height_A": 1.23, "neighbours_A": {"Rh": [2.45, 2.48, 2.51, 2.53, 2.62, 2.65, 2.75, 2.78, 2.84]}, "next_atom_beyond_those_A": 3.11, "Voronoi_volume_A3": 14.5, "from_the_nearest_Rh_site_A": 1.46}, "W_to_that_A": 4.27, "host_atoms_well_off_their_sites": 4, "over_the_lowest_form_eV": {"r²SCAN": 0.06}}, {"form": "C", "W": {"height_A": 0.17, "neighbours_A": {"Rh": [2.45, 2.49, 2.53, 2.65, 2.7, 2.72, 2.75, 2.78, 2.8, 2.86]}, "next_atom_beyond_those_A": 3.17, "Voronoi_volume_A3": 14.6, "from_the_nearest_Rh_site_A": 1.05, "Bader_charge_e": 1.17}, "Rh_atom_farthest_off_a_site": {"height_A": 1.21, "neighbours_A": {"W": [2.45], "Rh": [2.45, 2.5, 2.56, 2.63, 2.67, 2.79, 2.79, 2.8, 3.07]}, "next_atom_beyond_those_A": 3.46, "Voronoi_volume_A3": 14.4, "from_the_nearest_Rh_site_A": 1.49}, "W_to_that_A": 2.45, "host_atoms_well_off_their_sites": 3, "over_the_lowest_form_eV": {"r²SCAN": 0.33}}, {"form": "D", "W": {"height_A": 1.25, "neighbours_A": {"Rh": [2.46, 2.47, 2.47, 2.49, 2.62, 2.65, 2.67, 2.74, 2.77]}, "next_atom_beyond_those_A": 3.14, "Voronoi_volume_A3": 14.0, "from_the_nearest_Rh_site_A": 1.43, "Bader_charge_e": 1.16}, "Rh_atom_farthest_off_a_site": {"height_A": 1.21, "neighbours_A": {"Rh": [2.47, 2.49, 2.52, 2.53, 2.64, 2.72, 2.77, 2.78], "W": [2.65]}, "next_atom_beyond_those_A": 3.1, "Voronoi_volume_A3": 14.4, "from_the_nearest_Rh_site_A": 1.47}, "W_to_that_A": 2.65, "host_atoms_well_off_their_sites": 3, "over_the_lowest_form_eV": {"r²SCAN": 0.33}}, {"form": "E", "W": {"height_A": 1.08, "neighbours_A": {"Rh": [2.63, 2.65, 2.66, 2.67, 2.67, 2.68, 2.68, 2.69, 2.69, 2.73, 2.77]}, "next_atom_beyond_those_A": 3.39, "Voronoi_volume_A3": 14.6, "from_the_nearest_Rh_site_A": 0.09, "Bader_charge_e": 1.16}, "Rh_atom_farthest_off_a_site": {"height_A": 1.19, "neighbours_A": {"Rh": [2.46, 2.5, 2.51, 2.51, 2.6, 2.63, 2.75, 2.76, 2.89, 3.04]}, "next_atom_beyond_those_A": 3.32, "Voronoi_volume_A3": 14.4, "from_the_nearest_Rh_site_A": 1.52}, "W_to_that_A": 5.09, "host_atoms_well_off_their_sites": 4, "over_the_lowest_form_eV": {"r²SCAN": 0.54}}, {"form": "F", "W": {"height_A": 1.09, "neighbours_A": {"Rh": [2.59, 2.65, 2.66, 2.66, 2.68, 2.68, 2.68, 2.69, 2.69, 2.72, 2.81]}, "next_atom_beyond_those_A": 3.54, "Voronoi_volume_A3": 14.4, "from_the_nearest_Rh_site_A": 0.1, "Bader_charge_e": 1.15}, "Rh_atom_farthest_off_a_site": {"height_A": 1.22, "neighbours_A": {"Rh": [2.45, 2.48, 2.51, 2.52, 2.61, 2.67, 2.71, 2.86, 3.04], "W": [2.81]}, "next_atom_beyond_those_A": 3.37, "Voronoi_volume_A3": 14.4, "from_the_nearest_Rh_site_A": 1.5}, "W_to_that_A": 2.81, "host_atoms_well_off_their_sites": 4, "over_the_lowest_form_eV": {"r²SCAN": 0.59}}], "lowest_form_over_the_lowest_state_of_W_here_eV": {"r²SCAN": 1.15, "PBEsol": 1.24, "RPBE": 1.05}, "main_hops": [{"hop": 1, "between_forms": ["one that isn't listed", "D"], "atoms_that_move_A": [["Rh", 1.38], ["Rh", 1.2], ["W", 1.13]], "W_at_the_top": {"height_A": 1.04, "neighbours_A": {"Rh": [2.43, 2.46, 2.47, 2.5, 2.54, 2.55, 2.55, 2.72, 2.93]}, "next_atom_beyond_those_A": 3.09, "Voronoi_volume_A3": 13.4, "Bader_charge_e": 1.17}, "top_over_the_lowest_form_eV": {"r²SCAN": 0.51}}, {"hop": 2, "between_forms": ["B", "D"], "atoms_that_move_A": [["Rh", 1.64], ["Rh", 1.62], ["Rh", 1.42], ["W", 1.42], ["Rh", 1.2], ["Rh", 1.19], ["Rh", 1.07]], "W_at_the_top": {"height_A": 1.83, "neighbours_A": {"Rh": [2.48, 2.53, 2.54, 2.56, 2.57, 2.62, 2.62, 2.65, 2.65, 2.84]}, "next_atom_beyond_those_A": 3.4, "Voronoi_volume_A3": 13.7, "Bader_charge_e": 1.18}, "top_over_its_two_ends_eV": {"r²SCAN": [0.49, 0.21]}, "top_over_the_lowest_form_eV": {"r²SCAN": 0.55}}, {"hop": 3, "between_forms": ["one that isn't listed", "F"], "atoms_that_move_A": [["Rh", 1.74], ["W", 1.71], ["Rh", 1.43], ["Rh", 1.23], ["Rh", 1.15]], "W_at_the_top": {"height_A": 1.21, "neighbours_A": {"Rh": [2.48, 2.58, 2.58, 2.61, 2.64, 2.64, 2.65, 2.68, 2.71, 2.84, 2.89]}, "next_atom_beyond_those_A": 3.51, "Voronoi_volume_A3": 13.9, "Bader_charge_e": 1.18}, "top_over_the_lowest_form_eV": {"r²SCAN": 0.75}}, {"hop": 4, "between_forms": ["C", "E"], "atoms_that_move_A": [["Rh", 1.64], ["Rh", 1.57], ["Rh", 1.5], ["Rh", 1.36], ["Rh", 1.22], ["Rh", 1.18], ["W", 1.12]], "W_at_the_top": {"height_A": 1.1, "neighbours_A": {"Rh": [2.6, 2.6, 2.64, 2.67, 2.67, 2.67, 2.68, 2.69, 2.72, 2.72]}, "next_atom_beyond_those_A": 3.21, "Voronoi_volume_A3": 14.9, "Bader_charge_e": 1.16}, "top_over_its_two_ends_eV": {"r²SCAN": [0.43, 0.23]}, "top_over_the_lowest_form_eV": {"r²SCAN": 0.77}}, {"hop": 5, "between_forms": ["F", "E"], "atoms_that_move_A": [["Rh", 1.45], ["Rh", 1.32], ["Rh", 1.13], ["Rh", 1.12], ["Rh", 1.06]], "Rh_at_the_top": {"height_A": 1.65, "neighbours_A": {"Rh": [2.43, 2.44, 2.54, 2.55, 2.55, 2.66, 2.69, 2.93]}, "next_atom_beyond_those_A": 3.08, "Voronoi_volume_A3": 14.8, "Bader_charge_e": -0.01}, "top_over_its_two_ends_eV": {"r²SCAN": [0.19, 0.24]}, "top_over_the_lowest_form_eV": {"r²SCAN": 0.78}}], "lowest_route_along_[001]": {"hops_in_a_repeat": 4, "repeat_A": {"[001]": 3.8, "[1-30]": 0.0}, "highest_hop": 2, "migration_barrier_eV": {"r²SCAN": 0.55, "PBEsol": 0.55, "RPBE": 0.49}}, "lowest_route_along_[1-30]": {"hops_in_a_repeat": 8, "repeat_A": {"[001]": 0.0, "[1-30]": 6.01}, "highest_hop": 5, "migration_barrier_eV": {"r²SCAN": 0.78, "PBEsol": 0.66, "RPBE": 0.68}}}], "result": {"in the perfect crystal": {"carried_in_r²SCAN_by": "W in place of Rh, with one Rh vacancy", "activation_energy_eV": {"r²SCAN": 4.17, "PBEsol": 4.44, "RPBE": 3.9}}, "along [001]": {"carried_in_r²SCAN_by": "W as an interstitial, or on a site beside an interstitial Rh atom", "activation_energy_eV": {"r²SCAN": 1.7, "PBEsol": 1.8, "RPBE": 1.54}}, "along [1-30]": {"carried_in_r²SCAN_by": "W as an interstitial, or on a site beside an interstitial Rh atom", "activation_energy_eV": {"r²SCAN": 1.93, "PBEsol": 1.91, "RPBE": 1.73}}, "segregation_energy_eV_negative_if_bound": {"r²SCAN": -0.22, "PBEsol": -0.22, "RPBE": -0.2}, "easiest_top_over_the_lowest_state_in_the_perfect_crystal_eV": {"r²SCAN": 1.47, "PBEsol": 1.58, "RPBE": 1.35}, "easiest_direction_less_the_perfect_crystal_eV": {"r²SCAN": -2.48, "PBEsol": -2.64, "RPBE": -2.36}, "agreement": "The methods agree on the sign. In r²SCAN, PBEsol and RPBE the activation energy is lower along the boundary. They span 0.28 eV, or 11% of the largest.", "with_the_segregation_energy_counted": {"about": "That difference plus the segregation energy is the change in the activation energy of the flux of W, while it's dilute and in equilibrium with the perfect crystal. A strongly bound one soon fills its sites, and then gains less.", "easiest_direction_less_the_perfect_crystal_eV": {"r²SCAN": -2.7, "PBEsol": -2.86, "RPBE": -2.55}, "agreement": "The methods agree on the sign. In r²SCAN, PBEsol and RPBE that flux has a lower activation energy along the boundary. They span 0.31 eV, or 11% of the largest."}, "log10_rates": {"about": "The common logarithm of (kT/h) exp(−E/kT), per second, with that activation energy as E. The prefactor is assumed, and entropies and correlation are left out, so it may be off by a few powers of ten.", "at_100_C": {"easiest direction": {"r²SCAN": -10.1, "PBEsol": -11.4, "RPBE": -7.9, "spread": 3.5}, "perfect crystal": {"r²SCAN": -43.4, "PBEsol": -47.1, "RPBE": -39.8, "spread": 7.3}}, "at_400_C": {"easiest direction": {"r²SCAN": 0.4, "PBEsol": -0.3, "RPBE": 1.6, "spread": 1.9}, "perfect crystal": {"r²SCAN": -18.1, "PBEsol": -20.1, "RPBE": -16.1, "spread": 4.0}}}}, "structures": {"of": "W as an interstitial, or on a site beside an interstitial Rh atom, at the boundary, relaxed in r²SCAN", "cell_A": [[7.6012, 6.0093, 0.0], [-7.6012, 6.0093, 0.0], [0.0, 0.0, 23.541]], "boundary_at_z_A": 11.77, "symbols": "Rh Rh Rh Rh Rh Rh Rh Rh Rh Rh Rh Rh Rh Rh Rh Rh Rh Rh Rh Rh Rh Rh Rh Rh Rh Rh Rh Rh Rh Rh Rh Rh Rh Rh Rh Rh Rh Rh Rh Rh Rh Rh Rh Rh Rh Rh Rh Rh Rh Rh Rh Rh Rh Rh Rh Rh Rh Rh Rh Rh Rh Rh Rh Rh Rh Rh Rh Rh Rh Rh Rh Rh Rh Rh Rh Rh Rh Rh Rh Rh Rh Rh Rh Rh Rh Rh Rh Rh Rh Rh Rh Rh Rh Rh Rh Rh Rh Rh Rh Rh Rh Rh Rh Rh Rh Rh Rh Rh Rh Rh Rh Rh Rh Rh Rh Rh Rh Rh Rh Rh Rh Rh Rh Rh Rh Rh Rh Rh Rh Rh Rh Rh Rh Rh Rh Rh Rh Rh Rh Rh Rh Rh Rh Rh Rh Rh Rh Rh Rh Rh Rh Rh W", "lowest_form_A": [[-1.9, 8.8, 0.58], [-3.8, 6.89, 0.99], [-1.9, 11.11, 1.77], [-1.9, 8.11, 21.77], [-3.8, 9.9, 22.55], [-1.9, 11.8, 22.96], [1.9, 2.79, 0.58], [0.0, 0.88, 0.99], [1.9, 5.11, 1.77], [1.9, 2.1, 21.77], [0.0, 3.89, 22.55], [1.9, 5.79, 22.96], [1.9, 8.8, 0.58], [0.0, 6.89, 0.99], [1.9, 11.11, 1.77], [1.9, 8.11, 21.77], [0.0, 9.9, 22.55], [1.9, 11.8, 22.96], [5.7, 8.8, 0.58], [3.8, 6.89, 0.99], [5.7, 11.11, 1.77], [5.7, 8.11, 21.77], [3.8, 9.9, 22.55], [5.7, 11.8, 22.96], [-3.8, 9.3, 2.25], [-1.9, 7.5, 2.84], [-3.8, 11.69, 3.47], [-1.9, 9.88, 4.1], [-3.8, 8.08, 4.67], [-1.9, 6.28, 5.24], [-3.81, 10.48, 5.86], [-1.9, 8.66, 6.49], [-3.8, 6.87, 7.05], [-1.9, 11.08, 7.62], [-3.82, 9.26, 8.24], [-1.9, 7.44, 8.89], [-3.81, 11.66, 9.44], [-1.96, 9.85, 9.95], [-3.82, 8.06, 10.7], [-1.94, 6.13, 11.17], [-2.07, 9.12, 12.32], [-3.81, 11.13, 12.81], [-1.94, 6.91, 13.54], [-3.76, 8.82, 14.14], [-1.83, 10.61, 14.57], [-3.78, 6.33, 15.31], [-1.85, 8.14, 15.88], [-3.8, 9.97, 16.5], [-1.91, 11.74, 17.06], [-3.78, 7.54, 17.67], [-1.9, 9.34, 18.29], [-3.78, 11.13, 18.89], [-1.9, 6.91, 19.44], [-3.8, 8.71, 20.07], [-1.9, 10.53, 20.7], [-3.8, 6.32, 21.3], [0.0, 3.29, 2.25], [1.9, 1.49, 2.84], [-0.0, 5.68, 3.47], [1.9, 3.87, 4.09], [0.0, 2.08, 4.64], [1.9, 0.27, 5.23], [-0.0, 4.47, 5.85], [1.88, 2.65, 6.46], [-0.0, 0.86, 7.03], [1.88, 5.06, 7.63], [-0.0, 3.24, 8.26], [1.89, 1.44, 8.87], [-0.01, 7.89, 10.79], [1.89, 3.83, 9.96], [-0.01, 2.08, 10.83], [1.95, 0.18, 11.16], [1.94, 3.27, 12.35], [-0.0, 5.16, 12.81], [2.19, 1.03, 13.54], [-0.0, 2.74, 14.05], [1.86, 4.53, 14.67], [-0.0, 0.37, 15.4], [1.9, 2.15, 15.92], [-0.0, 3.94, 16.48], [1.87, 5.73, 17.05], [-0.0, 1.53, 17.72], [1.91, 3.34, 18.3], [-0.0, 5.12, 18.89], [1.9, 0.9, 19.45], [-0.0, 2.72, 20.08], [1.9, 4.52, 20.7], [0.0, 0.3, 21.28], [0.0, 9.3, 2.26], [1.9, 7.5, 2.84], [-0.0, 11.69, 3.47], [1.9, 9.88, 4.09], [-0.0, 8.07, 4.67], [1.9, 6.28, 5.24], [-0.0, 10.47, 5.86], [1.9, 8.66, 6.48], [-0.0, 6.87, 7.06], [1.9, 11.08, 7.61], [-0.0, 9.27, 8.26], [1.89, 7.44, 8.89], [-0.0, 11.72, 9.4], [1.95, 9.84, 9.95], [0.0, 10.3, 11.56], [1.93, 6.13, 11.17], [2.07, 9.12, 12.32], [-0.01, 12.22, 12.91], [1.93, 6.91, 13.55], [-0.0, 8.74, 14.01], [1.82, 10.61, 14.57], [-0.0, 5.62, 9.47], [1.84, 8.14, 15.88], [-0.0, 9.95, 16.45], [1.9, 11.74, 17.06], [-0.0, 7.52, 17.66], [1.89, 9.34, 18.29], [-0.0, 11.12, 18.87], [1.9, 6.91, 19.44], [-0.0, 8.73, 20.09], [1.9, 10.53, 20.7], [0.0, 6.31, 21.28], [3.8, 9.3, 2.25], [5.7, 7.5, 2.84], [3.8, 11.69, 3.47], [5.7, 9.88, 4.09], [3.8, 8.08, 4.67], [5.7, 6.28, 5.23], [3.8, 10.48, 5.86], [5.71, 8.66, 6.46], [3.79, 6.87, 7.05], [5.71, 11.07, 7.63], [3.81, 9.26, 8.24], [5.7, 7.45, 8.86], [3.8, 11.65, 9.44], [5.7, 9.84, 9.96], [3.82, 8.06, 10.69], [5.64, 6.19, 11.16], [5.66, 9.28, 12.35], [3.8, 11.13, 12.81], [5.4, 7.04, 13.53], [3.75, 8.82, 14.14], [5.73, 10.54, 14.67], [3.77, 6.34, 15.31], [5.69, 8.16, 15.92], [3.8, 9.97, 16.5], [5.73, 11.74, 17.06], [3.78, 7.54, 17.67], [5.69, 9.35, 18.3], [3.78, 11.13, 18.89], [5.69, 6.92, 19.45], [3.79, 8.71, 20.07], [5.7, 10.52, 20.7], [3.8, 6.32, 21.29], [-0.0, 6.36, 15.18]], "top_of_the_easiest_route_A": [[-1.9, 8.8, 0.58], [-3.8, 6.89, 0.99], [-1.9, 11.11, 1.77], [-1.9, 8.11, 21.77], [-3.8, 9.9, 22.55], [-1.9, 11.8, 22.96], [1.9, 2.79, 0.58], [0.0, 0.88, 0.99], [1.9, 5.11, 1.77], [1.9, 2.1, 21.77], [0.0, 3.89, 22.55], [1.9, 5.79, 22.96], [1.9, 8.8, 0.58], [0.0, 6.89, 0.99], [1.9, 11.11, 1.77], [1.9, 8.11, 21.77], [0.0, 9.9, 22.55], [1.9, 11.8, 22.96], [5.7, 8.8, 0.58], [3.8, 6.89, 0.99], [5.7, 11.11, 1.77], [5.7, 8.11, 21.77], [3.8, 9.9, 22.55], [5.7, 11.8, 22.96], [-3.8, 9.29, 2.26], [-1.9, 7.5, 2.84], [-3.8, 11.68, 3.48], [-1.9, 9.87, 4.1], [-3.8, 8.07, 4.68], [-1.91, 6.28, 5.25], [-3.81, 10.46, 5.86], [-1.91, 8.64, 6.49], [-3.81, 6.87, 7.1], [-1.92, 11.04, 7.62], [-3.78, 9.26, 8.35], [-1.95, 7.44, 8.96], [-3.8, 11.71, 9.38], [-3.76, 7.55, 11.54], [-1.77, 6.0, 11.18], [-1.7, 9.25, 12.36], [-3.86, 10.11, 11.35], [-1.9, 6.94, 13.51], [-3.8, 8.82, 13.99], [-1.95, 10.62, 14.63], [-3.79, 6.36, 15.26], [-1.92, 8.18, 15.87], [-3.8, 9.96, 16.47], [-1.9, 11.76, 17.08], [-3.8, 7.54, 17.67], [-1.9, 9.35, 18.29], [-3.8, 11.14, 18.88], [-1.9, 6.91, 19.44], [-3.8, 8.72, 20.07], [-1.9, 10.53, 20.7], [-3.8, 6.32, 21.28], [-0.0, 3.29, 2.25], [1.9, 1.49, 2.84], [-0.01, 5.67, 3.47], [1.9, 3.86, 4.09], [-0.0, 2.06, 4.66], [1.9, 0.26, 5.25], [-0.02, 4.46, 5.86], [1.88, 2.64, 6.46], [0.0, 0.84, 7.05], [1.9, 5.05, 7.6], [-0.04, 3.22, 8.2], [1.94, 1.44, 8.91], [-0.01, 5.64, 9.4], [1.72, 3.81, 9.92], [-0.05, 1.99, 10.68], [1.79, 0.05, 11.18], [1.63, 3.11, 12.31], [0.02, 5.16, 12.86], [1.92, 0.92, 13.54], [0.0, 2.8, 14.16], [1.96, 4.59, 14.61], [0.04, 0.35, 15.3], [1.93, 2.17, 15.88], [0.02, 3.97, 16.49], [1.9, 5.74, 17.07], [0.02, 1.54, 17.67], [1.91, 3.34, 18.29], [0.01, 5.13, 18.87], [1.9, 0.9, 19.44], [0.01, 2.71, 20.07], [1.9, 4.52, 20.7], [0.0, 0.31, 21.29], [-0.0, 9.3, 2.25], [1.9, 7.5, 2.84], [0.0, 11.68, 3.47], [1.9, 9.87, 4.08], [-0.01, 8.07, 4.67], [1.88, 6.27, 5.23], [0.01, 10.46, 5.86], [1.93, 8.64, 6.44], [-0.02, 6.86, 7.04], [1.91, 11.07, 7.64], [0.01, 9.23, 8.23], [1.89, 7.43, 8.86], [-0.03, 11.62, 9.43], [1.89, 9.8, 9.96], [0.0, 8.04, 10.74], [1.9, 6.12, 11.17], [1.88, 9.28, 12.35], [-1.72, 13.05, 13.56], [1.74, 7.03, 13.55], [0.01, 8.8, 14.14], [1.93, 10.54, 14.67], [-0.03, 6.36, 15.29], [1.91, 8.17, 15.94], [-0.01, 9.97, 16.49], [1.92, 11.75, 17.06], [-0.01, 7.55, 17.67], [1.9, 9.36, 18.3], [-0.0, 11.14, 18.87], [1.89, 6.92, 19.45], [-0.0, 8.72, 20.07], [1.9, 10.53, 20.7], [0.0, 6.32, 21.29], [3.8, 9.3, 2.24], [5.7, 7.5, 2.84], [3.8, 11.69, 3.47], [5.69, 9.88, 4.08], [3.79, 8.08, 4.63], [5.71, 6.29, 5.22], [3.79, 10.48, 5.85], [5.67, 8.64, 6.45], [3.79, 6.85, 7.01], [5.67, 11.05, 7.62], [3.78, 9.24, 8.26], [5.67, 7.42, 8.85], [3.79, 11.64, 9.5], [5.69, 9.79, 9.94], [3.79, 8.06, 10.82], [5.73, 6.13, 11.17], [5.74, 9.28, 12.34], [3.8, 11.13, 12.79], [3.82, 5.84, 12.96], [3.81, 8.74, 14.04], [5.68, 10.55, 14.66], [3.8, 6.39, 15.39], [5.7, 8.18, 15.94], [3.8, 9.96, 16.48], [5.69, 11.75, 17.06], [3.8, 7.57, 17.72], [5.71, 9.36, 18.31], [3.8, 11.14, 18.88], [5.71, 6.92, 19.45], [3.8, 8.73, 20.09], [5.71, 10.53, 20.7], [3.8, 6.32, 21.28], [0.02, 11.18, 12.88], [-1.77, 9.8, 9.94]]}, "notes_on_the_results": {"doubts": ["For W as an interstitial, or on a site beside an interstitial Rh atom, at the boundary: its highest hop along [001] moves 7 atoms at once, by 9.6 Å in all, in a cell only 9.7 Å wide, so its barrier may depend on that width."]}, "run_times": ["search for forms and paths on the learned potential PET-MAD, 17 runs (107 to 153 atoms): 2 to 2,381 s each on 8 vCPUs (AMD EPYC, Intel Xeon).", "search for forms and paths on the learned potential PET-MAD, 2 runs (151 to 153 atoms): 2,656 to 5,250 s each on 16 vCPUs (Intel Xeon).", "r²SCAN relaxations of forms, paths and saddles in the DFT code, 27 runs (107 to 153 atoms): 212 to 8,716 s each on 8 vCPUs (AMD EPYC, AMD EPYC 9755, Intel Xeon, Intel Xeon 6975P-C).", "r²SCAN single point, with a search for lower electronic states, in the DFT code (152 atoms): 1,669 s on 16 vCPUs (AMD EPYC).", "PBEsol stresses of the perfect crystal, for its lattice, in the DFT code (1 atoms): 6 s on 16 vCPUs (AMD EPYC).", "PBEsol single point, with a search for lower electronic states, in the DFT code, 7 runs (152 to 153 atoms): 24 to 35 s each on one H100.", "RPBE stresses of the perfect crystal, for its lattice, in the DFT code (1 atoms): 5 s on 16 vCPUs (AMD EPYC).", "RPBE single point, with a search for lower electronic states, in the DFT code, 7 runs (152 to 153 atoms): 26 to 43 s each on one H100.", "r²SCAN single point, with a search for lower electronic states, in the DFT code, 16 runs (107 to 153 atoms): 35 to 56 s each on one H100.", "r²SCAN single point, with a search for lower electronic states, in the DFT code, 2 runs (108 to 152 atoms): 39 to 40 s each on one H200.", "PBEsol single point, with a search for lower electronic states, in the DFT code (152 atoms): 24 s on one H200.", "RPBE single point, with a search for lower electronic states, in the DFT code (152 atoms): 23 s on one H200.", "PBEsol single point, with a search for lower electronic states, in the DFT code, 5 runs (107 to 108 atoms): 139 to 406 s each on 8 vCPUs (AMD EPYC, AMD EPYC 9755, Intel Xeon, Intel Xeon 6975P-C).", "RPBE single point, with a search for lower electronic states, in the DFT code, 5 runs (107 to 108 atoms): 259 to 423 s each on 8 vCPUs (AMD EPYC, AMD EPYC 9755, Intel Xeon, Intel Xeon 6975P-C)."]}